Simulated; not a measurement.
{"formula": "Rb3CaPb2F9", "space_group": "P-3m1", "property": "refractive index and optical absorption", "method": {"name": "r²SCAN with spin–orbit coupling, by independent particles, with the shift that would give HSE06's gap without the coupling, and without excitons, local fields or phonons", "program": "dft", "known_error": "In our tests it missed 15 measured gaps of compounds of Tl, Pb or Bi by 0.4 eV on average, mostly too low, and eight refractive indices were 4% too high."}, "notes": ["Each transition is smeared by 0.1 eV, which limits how well an onset is placed.", "In our tests on five halides of Tl or Pb, HSE06's gap with the coupling was 0.4 to 1.0 eV narrower than the measured one.", "The remaining notes are on the crystal's structure and ground state.", "Without spin–orbit coupling, the gap in r²SCAN of a halide of Tl or Pb is typically about 10% too narrow.", "With spin–orbit coupling a gap in r²SCAN is usually too narrow, so it needn't be nearer the real one than the gap without."], "values": {"refractive_index_at_long_wavelengths": 1.59, "electronic_permittivity": 2.53, "refractive_index_at_589_nm": 1.62, "birefringence_at_long_wavelengths": 0.003, "birefringence_at_589_nm": 0.004, "abbe_number": 29, "onset_of_direct_absorption_at_1_per_μm_eV": 4.44, "onset_above_band_gap_eV": 0.0, "onset_of_direct_absorption_at_10_per_μm_eV": 4.7, "direct_absorption_at_589_nm_per_μm": 0, "efficiency_of_an_ideal_solar_cell_0.5_μm_thick_by_direct_absorption_percent": 0.0}, "structure": {"cell": {"a": 6.623, "c": 8.091}, "sites": [["Rb", "1a", 0, 0, 0], ["Rb", "2d", "1/3", "2/3", 0.3302], ["Ca", "1b", 0, 0, 0.5], ["Pb", "2d", "1/3", "2/3", 0.8217], ["F", "3e", 0.5, 0, 0], ["F", "6i", 0.158, 0.842, 0.6589]], "relaxed_in": "r²SCAN", "starting_structure": "a calculated one from the Alexandria database"}, "ground_state": {"method": "r²SCAN", "program": "dft", "energy_above_hull_meV_per_atom": 48, "magnetic_order": "none"}, "notes_on_the_results": {"notes": ["Every transition is moved up by 0.72 eV, which without the coupling would make the least direct gap 5.27 eV, as in HSE06. The coupling narrows r²SCAN's least direct gap by 0.83 eV, to 3.72 eV, which the shift makes 4.44 eV. It narrows r²SCAN's band gap by 0.83 eV, and the same change turns the 5.27 eV in HSE06 into 4.44 eV.", "All polarisations reach 1 per μm together, at 4.44 eV.", "Up to 11 eV, the mean ε₂, smoothed by 0.1 eV, has peaks of 1.7 at 5.7 eV, 2.1 at 6.3 eV, 1.5 at 8.3 eV and 1.5 at 9.3 eV.", "Without the coupling, by the same functional and shift, absorption would reach 1 per μm at 5.31 eV, which is 0.04 eV above its band gap of 5.27 eV; the spread between polarisations would be 0.15 eV; the index at 589 nm would be 1.60; the Abbe number would be 35.0; a film's efficiency would be 0.0%."]}, "run_times": {"this_property": ["r²SCAN single point (15 atoms, 36 k-points): 7 s on 4 vCPUs (Intel Xeon).", "HSE06 single point with band energies (15 atoms, 18 k-points, bands at 3 k-points): 20 s on 16 vCPUs (Intel Xeon).", "r²SCAN+SOC single point with band energies (15 atoms, 36 k-points, with a search for the band edges over many further k-points): 19 s on 16 vCPUs (Intel Xeon).", "r²SCAN+SOC single point with independent-particle optics (15 atoms, 4×4×4 k-mesh, 16×16×16 k-mesh for the optics, 256 bands): 13 min on 16 vCPUs (Intel Xeon).", "r²SCAN single point with independent-particle optics (15 atoms, 4×4×4 k-mesh, 16×16×16 k-mesh for the optics, 128 bands): 1.9 min on 16 vCPUs (Intel Xeon).", "r²SCAN single point with independent-particle optics (15 atoms, 72 k-points, 128 bands, k·p interpolation between the k-points): 32 s on 4 vCPUs (Intel Xeon).", "Together these used 4.2 vCPU-hours."]}}